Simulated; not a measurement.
{"formula": "CeAmCl6", "space_group": "P-6", "property": "effective masses", "method": {"name": "r²SCAN+U without spin–orbit coupling or phonons, as the bare bands' conductivity masses, averaged over each edge's carriers at 300 K", "program": "The DFT code and BoltzTraP2 26.3.1", "known_error": "Our tests don't cover masses that fail their checks, or that are from a gap under 0.1 eV."}, "notes": ["Values are capped at 50 mₑ. A heavier mass is only rough, and the interpolation's noise can make it far too light.", "These masses can depend strongly on the U, and with the same U two codes differed by a quarter in one of our tests. Real carriers in such a crystal may hop as small polarons, which are left out.", "In reality an actinide's 5f bands are much changed by spin–orbit coupling and by correlation, which are left out, so the figures for any edge that is made of them are only a rough guide.", "The remaining notes are on the crystal's structure and ground state.", "Nearly all the compounds of Am from which the hull is built are copies of like elements' compounds, so a missing competing phase is likelier than usual.", "A partly filled 5f shell has several states in r²SCAN, and a calculation can end in one that is up to 0.1 eV per atom above the lowest, with another gap and another ranking of the magnetic orders. In our tests against measurement, r²SCAN bound trivalent americium too weakly, by about 0.8 eV for each Am atom, and tetravalent by 0.4. So it can make americium divalent where it really isn't.", "The ground state's moments on americium are the spins alone, without the orbital moments that spin–orbit coupling brings. In trivalent americium, the usual kind, the orbital moment cancels the spin, so americium may really have no moment.", "r²SCAN puts the filled 5f levels of americium too high and the empty ones too low, so the real gap may be much wider than r²SCAN's, as it was by 1.5 to 2 eV in our tests of three dioxides.", "The ground state's two gaps alone don't show whether spin–orbit coupling has inverted the bands.", "r²SCAN+U can choose the wrong magnetic order, or give one to a crystal that really has none."], "caution": "Some of these results are doubtful; see the notes after them.", "structure": {"cell": {"a": 7.475, "c": 4.277}, "sites": [["Ce", "1a", 0, 0, 0], ["Am", "1d", "1/3", "2/3", 0.5], ["Cl", "3j", 0.0582, 0.4216, 0], ["Cl", "3k", 0.2785, 0.2491, 0.5]], "relaxed_in": "r²SCAN+U (U = 1 eV on Ce)", "starting_structure": "a guess, made by putting other elements into another crystal's structure, with its cell estimated from like compounds, by learned potentials and a fit to DFT's volumes"}, "values": {"electron_mass_mₑ": null, "hole_mass_mₑ": null}, "ground_state": {"method": "r²SCAN+U", "program": "dft", "energy_above_hull_meV_per_atom": 1, "magnetic_order": "ferromagnetic", "kind_of_order_is_decided_in_this_method": false}, "notes_on_the_results": {"notes": ["Carrier masses, by BoltzTraP2 on the DFT code's bands in r²SCAN+U without spin–orbit coupling, whose gap is 0.08 eV. They are averaged over the carriers in all of a band edge's valleys at 300 K, with one relaxation time, and over magnetic domains. The figures in these notes are only a guide, and aren't given as values.", "Electrons, whose edge lies at A: 210 mₑ in the ab plane and 26.5 along c, with a harmonic mean of 64. Their density-of-states mass, that of one band with both spins which would hold as many carriers as all their valleys do, is 16.7 mₑ. At the edge's own wavevector, the next band of its spin lies 1.79 eV higher. Among the states within 0.1 eV of the edge, that vertical distance falls to about 1.77 eV. The other spin's edge lies about 2.64 eV higher.", "Holes, whose edge lies at M: 280 mₑ in the ab plane and 13.3 along c, with a harmonic mean of 36.6. Their density-of-states mass, that of one band with both spins which would hold as many carriers as all their valleys do, is 12.5 mₑ. At the edge's own wavevector, the next band of its spin lies 0.50 eV lower. Among the states within 0.1 eV of the edge, that vertical distance falls to about 0.41 eV. The other spin's edge lies about 1.29 eV lower.", "With a gap under 0.1 eV the masses are unsure, since a slight error in the levels could close it, or change a light mass greatly.", "The remaining notes are on the crystal's structure and ground state.", "The magnetic order is undecided, since the lowest states are too close to rank with confidence.", "An order of the f orbitals strains the crystal by up to 0.4% and shifts atoms by up to 0.03 Å, which is averaged out in the structure that is given."]}, "run_times": {"this_property": ["r²SCAN+U single point with band energies, 4 runs (8 atoms, 504 k-points, spin-polarised): from 20 min (bands at 40 k-points) to 30 min (bands at 320 k-points) on 16 vCPUs (Intel Xeon), summing to 99 min.", "BoltzTraP2, band interpolation and Boltzmann transport (8 atoms, 3 bands, 146 irreducible k-points): 3 s on 4 vCPUs (AMD EPYC).", "Together these used 26 vCPU-hours."]}}